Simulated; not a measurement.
{"formula": "K3Li2PdF9", "space_group": "P-3m1", "property": "refractive index and optical absorption", "method": {"name": "r²SCAN by independent particles, moved to HSE06's gap, without excitons, local fields, phonons or spin–orbit coupling", "program": "dft", "known_error": "In our tests on 54 crystals with direct gaps over 1.2 eV, it missed the refractive index measured below the gap by 3% on average, while Abbe numbers were about a quarter too high, and absorption near the edge was often only half the measured."}, "notes": ["If this gap lies between the filled and the empty d levels of Pd, excitations within that shell can absorb light far below it.", "The onsets share the error of HSE06's gap. We have no test on such crystals, and in our tests on nine compounds of Pd, Pt or Ir without moments, none an oxide, fluoride or chloride, HSE06 missed the measured gap by 0.3 eV on average, either way.", "The remaining notes are on the crystal's structure and ground state.", "In our tests on compounds of Rh, Ir, Pd, Pt or Au with oxygen or a halogen, the gap in r²SCAN was typically 30 to 50% narrower than HSE06's, which may itself be too wide."], "values": {"refractive_index_at_long_wavelengths": 1.58, "electronic_permittivity": 2.49, "refractive_index_at_589_nm": 1.61, "refractive_index_at_589_nm_by_polarisation": {"across c": 1.6, "along c": 1.63}, "birefringence_at_long_wavelengths": 0.026, "birefringence_at_589_nm": 0.035, "abbe_number": 25, "onset_of_direct_absorption_at_1_per_μm_eV": 3.78, "onset_above_band_gap_eV": 0.34, "onset_of_direct_absorption_at_10_per_μm_eV": 4.15, "direct_absorption_at_589_nm_per_μm": 0, "efficiency_of_an_ideal_solar_cell_0.5_μm_thick_by_direct_absorption_percent": 0.4}, "structure": {"cell": {"a": 5.701, "c": 7.162}, "sites": [["K", "1a", 0, 0, 0], ["K", "2d", "1/3", "2/3", 0.2997], ["Li", "2d", "1/3", "2/3", 0.8902], ["Pd", "1b", 0, 0, 0.5], ["F", "3e", 0.5, 0, 0], ["F", "6i", 0.159, 0.841, 0.6537]], "relaxed_in": "r²SCAN", "starting_structure": "a calculated one from the Alexandria database"}, "ground_state": {"method": "r²SCAN", "program": "dft", "energy_above_hull_meV_per_atom": 19, "magnetic_order": "none"}, "notes_on_the_results": {"notes": ["Every transition is moved up by 1.48 eV, which makes the least direct gap 3.52 eV, as in HSE06. The band gap in HSE06 is 3.43 eV, and without phonons nothing is absorbed between the two.", "The transition across r²SCAN's least direct gap, at L, is forbidden or nearly so: its Kane energy 2|p|²/m is under 0.01 eV. No transition at that point up to 3.0 eV higher has a mean Kane energy of 1 eV.", "The polarisations' onsets lie close together: their spread, from where one reaches 1 per μm to where all do, is 0.02 eV.", "Up to 11 eV, the mean ε₂, smoothed by 0.1 eV, has peaks of 1.0 at 4.3 eV, 3.1 at 6.3 eV and 7.3 at 7.5 eV."]}, "run_times": {"this_property": ["HSE06 single point with band energies (15 atoms, 4×4×4 k-mesh, bands at 2 k-points): 26 s on 16 vCPUs (Intel Xeon).", "r²SCAN single point with independent-particle optics (15 atoms, 100 k-points, 107 bands, k·p interpolation between the k-points): 34 s on 4 vCPUs (Intel Xeon).", "r²SCAN single point with independent-particle optics (15 atoms, 100 k-points, 1 k-point for the optics, 27 empty bands): 14 s on 4 vCPUs (Intel Xeon).", "Together these used 10 vCPU-minutes."]}}